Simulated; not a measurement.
{"formula": "Nb4AlC3", "space_group": "P6_3/mmc", "property": "dilute substitutional solute", "of": {"solute": "O", "on_the_site_of": "C"}, "method": {"name": "r²SCAN supercell, relaxed in a fixed cell and corrected for its strain", "program": "dft", "known_error": "In pure non-magnetic metals, plain r²SCAN missed 22 measured heats of solution by 0.13 eV on average and up to 0.5, 32 changes of volume by 0.6 Å³ and up to 3.8, with transition metals' the worst, and 18 bindings with a vacancy by 0.07 eV and up to 0.2, and all three heats at saturation were 0.3 to 0.7 eV too high; no compound was checked."}, "notes": ["One atom of O took the place of one of C in a supercell of 112 atoms that repeats every 8.3 Å, and the atoms were relaxed in the fixed cell. Each of two unlike sites was calculated.", "An element's sites are numbered in the order in which the structure lists them."], "values": {"replaces": "C", "site": ["C", "2a", 0, 0, 0], "heat_of_solution_from_its_element_eV": -3.46, "chemical_potential_of_the_replaced_atom_for_that_heat_from_its_element_eV": -1.01, "heat_of_solution_at_saturation_eV": 1.73, "change_of_volume_Å3_per_solute_atom": 1.3}, "structure": {"cell": {"a": 3.142, "c": 24.278}, "sites": [["Nb", "4e", 0, 0, 0.157], ["Nb", "4f", "1/3", "2/3", 0.0551], ["Al", "2c", "1/3", "2/3", 0.25], ["C", "2a", 0, 0, 0], ["C", "4f", "1/3", "2/3", 0.6083]], "relaxed_in": "r²SCAN", "starting_structure": "a calculated one from the Materials Project"}, "ground_state": {"method": "r²SCAN", "program": "dft", "energy_above_hull_meV_per_atom": 12, "magnetic_order": "none"}, "notes_on_the_results": {"notes": ["Its heat of solution on C1 is −3.46 eV, counted from O₂ molecules, so dissolving it gives off heat. That is for the growth of the host that favours the solute most, with a chemical potential, counted from the element at 0 K, of −1.01 eV for C, in equilibrium with solid NbAl₃ from the Materials Project, solid Nb₃Al₂C from the Materials Project and solid Nb₆C₅ (structure by analogy). The heat would be −2.38 eV on C2. At saturation the heat on C1 is 1.73 eV, with chemical potentials, counted from the elements at 0 K, of −5.19 eV for O and −1.01 eV for C, in equilibrium with solid NbAl₃ from the Materials Project, solid Nb₃Al₂C from the Materials Project, solid Nb₆C₅ (structure by analogy) and solid Al₂O₃ from the Materials Project. That heat depends on how stable solid Nb₆C₅ really is, for which only a predicted structure was used. The higher the heat at saturation, the less dissolves there. The other elements' sites weren't calculated, and may be cheaper.", "With the O on C1, relaxing moves the nearest atoms: 6 Nb by 0.10 Å outwards. The O stays on the site, and as nearest neighbours has 6 Nb at 2.35 Å. By the cell's stress and the host's bulk modulus, each atom of O would swell the crystal by 1.3 Å³, or 10% of a mean atom's volume. This state has no moments, and no run started with one on the solute.", "On C2 the O would change the volume by +0.4 Å³, and has 6 Nb at 2.21 to 2.32 Å.", "No site between the atoms was calculated. Each cell was relaxed again after the O had been pushed 0.3 Å off its place, so that no symmetry could hold it. That gained no more than 0.02 eV. A lower form may still have been missed. Zero-point motion and the entropy of vibrations are left out."]}, "run_times": {"this_property": ["Choice of a supercell, 2 runs: 1 to 2 s each on 16 vCPUs (AMD EPYC).", "r²SCAN single point (16 atoms, 1,029 k-points): 64 s on 16 vCPUs (AMD EPYC).", "r²SCAN single point, 6 runs: from 63 s (16 atoms, 1,029 k-points) to 3.2 min (112 atoms, 147 k-points) on 16 vCPUs (AMD EPYC), summing to 11 min.", "r²SCAN relaxation in a fixed cell, 6 runs (112 atoms, 32 k-points): from 40 s (4 steps) to 3.9 min (6 steps) on 16 vCPUs (AMD EPYC), summing to 12 min.", "Together these used 6.4 vCPU-hours.", "Its runs, timed or not, include those on the perfect crystal, but not any shared ones behind its elements' energies and its competing phases."]}}